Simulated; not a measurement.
{"title": "Cu dissolved in MoP", "series": ["Cu in conducting borides, oxides and phosphides, between the sites", "Cu in conducting borides, oxides and phosphides, on a metal's site", "Cu in conducting borides, oxides and phosphides, on a non-metal's site", "Guests in MoP, between the sites", "Guests in MoP, on the Mo site", "Guests in MoP, on the P site"], "method": "Plane-wave PAW DFT in our DFT code, in a neutral periodic cell of the ideal crystal, of fixed size, at 0 K, with no zero-point energy or spin–orbit coupling. The learned potential PET-OMat-S 1.0 proposed starting structures, and gives none of the values. r²SCAN relaxed them with quicker settings: a 2×2×2 k-mesh, a smearing of 0.2 eV, coarser grids, larger cores for a host's late metals, and plane waves that fade out around 390 eV. r²SCAN's energies are single points at those structures, on a 5×5×5 mesh (interpolated from a coarser one) with that cutoff at 450 eV and a search for lower electronic and magnetic states, and are extrapolated from a smearing of 0.1 eV to none. PBEsol, RPBE and optB86b-vdW gave single points on the coarse mesh, with spin only where r²SCAN has moments and with those structures stretched to each one's own lattice, and take r²SCAN's correction for the mesh.", "definitions": "A solution energy is that of putting one guest atom in the crystal, and is positive where that costs energy. The guest comes from face-centred cubic Cu. A removed host atom goes to a reservoir at either of two limits. Each is where the host meets that pure element (body-centred cubic Mo; black P) or, if that comes first, where the other element's vacancies cost nothing. Each method has its own limits, which are named as in r²SCAN. These are outer bounds, which ignore antisites, the host's other compounds and any that the guest would form. A relaxation volume is by how much the defect would swell the crystal at a fixed shape (which the bulk modulus also assumes), from the cell's pressure. The strain energy is roughly what that swelling would take off the solution energy, and hasn't been taken off. A route's highest saddle includes the making of any vacancy, and so is its activation energy in equilibrium, along its easiest direction. Routes and sites that aren't listed aren't compared, and may be lower.", "known_errors": "These solution energies haven't been checked against measurements. Interstitials' barriers in compounds haven't been checked against measurements. In compounds, activation energies were on average 51% off the measured ones, and 9 of 10 were too high. That misses our mark for the values. In tests, a final mesh 1.6 times as dense moved 9 solution energies by 0.03 eV on average (0.9% of their size, and 0.06 eV at most). Cells of twice the size moved 15 solution energies by 0.05 eV on average (1.4% of their size, and 0.19 eV at most). VASP in our DFT code's place moved 9 solution energies by 0.01 eV on average (0.3% of their size, and 0.03 eV at most).", "doubts": ["Some of these results are doubtful; see the notes after them."], "host": {"name": "MoP", "structure": "WC type", "space_group": "P-6m2 (187)", "r²SCAN lattice constants, Å": [3.236, 3.236, 3.181], "r²SCAN bulk modulus, GPa": 233, "supercell": "128 sites, at least 12.73 Å from their images", "formation energy, eV per atom": {"r²SCAN": -0.71, "PBEsol": -0.76, "RPBE": -0.63, "optB86b-vdW": -0.69}, "r²SCAN mean Bader charges, e": {"Mo": 0.81, "P": -0.81}, "r²SCAN chemical potentials, in eV from the pure elements'": {"Mo-rich": {"Mo": 0.0, "P": -1.41}, "P-rich": {"Mo": -1.41, "P": 0.0}}}, "sites": {"on the Mo site": {"solution energy, eV": {"against pure Mo": {"r²SCAN": 2.44, "PBEsol": 2.46, "RPBE": 2.28, "optB86b-vdW": 2.36}, "Mo-rich": {"r²SCAN": 2.44, "PBEsol": 2.46, "RPBE": 2.28, "optB86b-vdW": 2.36}, "P-rich": {"r²SCAN": 1.03, "PBEsol": 0.94, "RPBE": 1.02, "optB86b-vdW": 0.99}}, "agreement": "r²SCAN, PBEsol, RPBE and optB86b-vdW put its value against pure Mo from 2.28 to 2.46 eV, a spread of 7% of r²SCAN's value.", "in r²SCAN": {"guest's nearest atoms' distances, Å": {"P": [2.46, 2.47, 2.47, 2.48, 2.48, 2.49], "Mo": [3.16, 3.19]}, "guest's Bader charge, e": 0.42, "guest's Bader volume, Å³": 10.9, "guest's moment, μB": 0.0, "relaxation volume, Å³": 0.6, "those distances in the perfect crystal, Å": {"P": [2.45, 2.45, 2.45, 2.45, 2.45, 2.45], "Mo": [3.18, 3.18]}, "guest's distance from the site, Å": 0.01, "largest move of a host atom, Å": 0.04, "strain energy of the fixed cell, eV": 0.0, "atoms around the guest (x y z from it, Å)": "P 1.61 -0.93 1.61; P -0.01 1.87 1.61; P -1.62 -0.93 1.61; P 1.61 -0.93 -1.64; P -1.62 -0.93 -1.64; P -0.01 1.87 -1.64; Mo 0.00 0.00 3.16; Mo 0.00 0.00 -3.19; Mo 1.62 -2.80 -0.01; Mo 3.24 0.00 -0.01; Mo -1.63 -2.80 -0.01; Mo 1.61 2.81 -0.01; Mo -3.25 0.00 -0.01; Mo -1.63 2.81 -0.01"}}, "on the P site": {"solution energy, eV": {"against pure P": {"r²SCAN": 2.71, "PBEsol": 2.66, "RPBE": 2.43, "optB86b-vdW": 2.53}, "Mo-rich": {"r²SCAN": 1.29, "PBEsol": 1.13, "RPBE": 1.17, "optB86b-vdW": 1.16}, "P-rich": {"r²SCAN": 2.71, "PBEsol": 2.66, "RPBE": 2.43, "optB86b-vdW": 2.53}}, "agreement": "r²SCAN, PBEsol, RPBE and optB86b-vdW put its value against pure P from 2.43 to 2.71 eV, a spread of 10% of r²SCAN's value.", "in r²SCAN": {"guest's nearest atoms' distances, Å": {"Mo": [2.51, 2.52, 2.52, 2.52, 2.52, 2.52], "P": [3.12, 3.12, 3.2, 3.2, 3.2, 3.21, 3.21, 3.21]}, "guest's Bader charge, e": -0.35, "guest's Bader volume, Å³": 12.9, "guest's moment, μB": 0.0, "relaxation volume, Å³": 0.6, "those distances in the perfect crystal, Å": {"Mo": [2.45, 2.45, 2.45, 2.45, 2.45, 2.45], "P": [3.18, 3.18]}, "guest's distance from the site, Å": 0.0, "largest move of a host atom, Å": 0.06, "strain energy of the fixed cell, eV": 0.0, "atoms around the guest (x y z from it, Å)": "Mo 0.00 -1.91 1.63; Mo 0.00 -1.92 -1.63; Mo 1.66 0.96 -1.63; Mo -1.66 0.96 1.63; Mo -1.66 0.96 -1.63; Mo 1.66 0.96 1.63; P 0.00 0.00 -3.12; P 0.00 0.00 3.12; P 1.60 -2.78 0.00; P -1.60 -2.78 0.00; P 3.20 0.01 0.00; P 1.60 2.78 0.00; P -3.21 0.01 0.00; P -1.61 2.78 0.00"}}, "added, as an interstitial": {"solution energy, eV": {"r²SCAN": 3.24, "PBEsol": 3.27, "RPBE": 3.32, "optB86b-vdW": 3.29}, "agreement": "r²SCAN, PBEsol, RPBE and optB86b-vdW put it from 3.24 to 3.32 eV, a spread of 2% of r²SCAN's value.", "in r²SCAN": {"form": "The guest lies off the sites, 1.87 Å from the nearest.", "guest's nearest atoms' distances, Å": {"P": [2.08, 2.08, 2.08], "Mo": [2.54, 2.54, 2.54, 2.54, 2.54, 2.54]}, "guest's Bader charge, e": -0.3, "guest's Bader volume, Å³": 9.8, "guest's moment, μB": 0.0, "relaxation volume, Å³": 12.9, "atoms around the guest (x y z from it, Å)": "P 0.00 -2.08 0.00; P 1.80 1.04 0.00; P -1.80 1.04 0.00; Mo -1.69 -0.98 1.62; Mo 0.00 1.96 1.62; Mo -1.69 -0.98 -1.62; Mo 0.00 1.96 -1.62; Mo 1.69 -0.98 1.62; Mo 1.69 -0.98 -1.62", "strain energy of the fixed cell, eV": 0.07}}}, "compared": {"Mo-rich": {"lowest of these sites": {"r²SCAN": "P site", "PBEsol": "P site", "RPBE": "P site", "optB86b-vdW": "P site"}, "each route's highest saddle over the guest on its lowest site, eV": {"as an interstitial": {"r²SCAN": 4.02, "PBEsol": 4.15, "RPBE": 4.02, "optB86b-vdW": 4.06}, "by Mo vacancies": {"r²SCAN": 7.13, "PBEsol": 7.51, "RPBE": 6.74, "optB86b-vdW": 7.04}, "by P vacancies": {"r²SCAN": 3.73, "PBEsol": 3.62, "RPBE": 3.35, "optB86b-vdW": 3.68}}, "lowest of these routes": {"r²SCAN": "by P vacancies", "PBEsol": "by P vacancies", "RPBE": "by P vacancies", "optB86b-vdW": "by P vacancies"}}, "P-rich": {"lowest of these sites": {"r²SCAN": "Mo site", "PBEsol": "Mo site", "RPBE": "Mo site", "optB86b-vdW": "Mo site"}, "each route's highest saddle over the guest on its lowest site, eV": {"as an interstitial": {"r²SCAN": 4.29, "PBEsol": 4.35, "RPBE": 4.18, "optB86b-vdW": 4.23}, "by Mo vacancies": {"r²SCAN": 4.57, "PBEsol": 4.66, "RPBE": 4.38, "optB86b-vdW": 4.47}, "by P vacancies": {"r²SCAN": 6.82, "PBEsol": 6.86, "RPBE": 6.01, "optB86b-vdW": 6.59}}, "lowest of these routes": {"r²SCAN": "as an interstitial", "PBEsol": "as an interstitial", "RPBE": "as an interstitial", "optB86b-vdW": "as an interstitial"}}}, "notes_on_the_results": {"doubts": ["The route by Mo vacancies has doubts, which its own record lists."]}, "run_times": ["r²SCAN relaxation of the perfect supercell, in our DFT code (128 atoms): 72 s on 16 vCPUs (AMD EPYC).", "r²SCAN single points at the full cutoff, on the fine mesh with a search for lower electronic states, and on the coarse mesh, in our DFT code, 2 runs (128 atoms): 1,116 to 1,225 s each on 16 vCPUs (Intel Xeon).", "single points in PBEsol, RPBE, optB86b-vdW, in our DFT code, 4 runs (128 to 129 atoms): 131 to 637 s each on 8 vCPUs (AMD EPYC).", "relaxations of a reference crystal or molecule in each functional, in our DFT code, 8 runs (1 to 8 atoms): 5 to 62 s each on 8 vCPUs (AMD EPYC).", "a search for single sites' forms with the learned potential PET-OMat-S 1.0, which only proposes structures, 2 runs (128 atoms): 79 to 88 s each on 4 vCPUs (AMD EPYC).", "r²SCAN relaxations of one site, in our DFT code, 2 runs (128 atoms): 125 to 129 s each on 8 vCPUs (AMD EPYC).", "r²SCAN single points at the full cutoff, on the fine mesh with a search for lower electronic states, and on the coarse mesh, in our DFT code, 4 runs (128 to 129 atoms): 376 to 465 s each on 32 vCPUs (AMD EPYC).", "a search for forms and paths with the learned potential PET-OMat-S 1.0, which only proposes structures (129 atoms): 393 s on 8 vCPUs (AMD EPYC).", "a stretch of the search for the lowest path, which is many r²SCAN relaxations and elastic bands, in our DFT code (129 atoms): 1,903 s on 16 vCPUs (AMD EPYC).", "single points in HSE06, in our DFT code (129 atoms): 58 s on one H200."]}